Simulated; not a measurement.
{"formula": "ZrRhSi", "space_group": "P2_1/m", "property": "relaxed structure and formation energy", "method": {"name": "r²SCAN", "program": "dft", "known_error": "On alloys and other crystals with few anions or none in our tests, it missed measured formation enthalpies by 0.05 eV per atom and volumes by 1.5% on average. Its competing phases and elements may have used any of our builds. Put on one zero, their energies agreed within 0.13 meV per atom in nine of ten, but about one magnetic run in fifty ended in another state."}, "notes": ["A learned potential took the relaxation's first steps, and DFT finished it. No distortion of lower symmetry was looked for, except any that an order of spins or orbitals brings, so the crystal may be unstable against one.", "The hull is built from a list of measured and predicted phases of these elements, in the same method. Most of those were relaxed by a learned potential and then loosely by DFT, which in a few left the potential's cell as it was.", "In our tests the cohesive energies of 22 transition metals missed by 0.4 eV per atom on average, and a compound carries its elements' errors in proportion.", "The states at the Fermi level are averaged over about 0.1 eV.", "A label such as Zr1 counts that element's sites, in the structure's order.", "The formation energy is relative to ω-Zr (lower in r²SCAN than its usual form), fcc Rh and diamond Si."], "values": {"formation_energy_eV_per_atom": -1.142, "energy_above_hull_meV_per_atom": 16, "cohesive_energy_eV_per_atom": 6.41, "band_gap_eV": 0.0, "states_at_fermi_level_per_eV_per_atom": 0.57, "unenhanced_sommerfeld_coefficient_mJ_per_K2_per_mol_of_atoms": 1.35, "density_g_per_cm3": 7.7, "volume_Å3_per_atom": 15.97, "magnetic_order": "none", "dimensions_of_bonding": 3, "is_polar": false, "nearest_neighbours_Å": {"Rh–Si": 2.42, "Zr–Si": 2.75}, "neighbours": {"Zr1": "5 Si (1 at 2.75, 2 at 2.77 and 2 at 2.79 Å), 7 Rh (2 at 2.86, 3 at 2.98 and 2 at 3.10 Å) and 3 Zr (1 at 3.40, 1 at 3.46 and 1 at 3.52 Å)", "Zr2": "5 Si (2 at 2.75, 2 at 2.77 and 1 at 2.80 Å), 5 Rh (2 at 2.98, 2 at 3.03 and 1 at 3.11 Å) and 5 Zr at 3.35 to 3.55 Å", "Zr3": "5 Si (4 at 2.77 and 1 at 2.84 Å), 6 Rh at 2.92 to 3.22 Å and 4 Zr (2 at 3.31, 1 at 3.46 and 1 at 3.55 Å)", "Rh1": "4 Si (3 at 2.48 and 1 at 2.49 Å), 3 Rh (1 at 2.76 and 2 at 2.86 Å) and 5 Zr (2 at 2.92, 2 at 2.98 and 1 at 3.06 Å) [distorted cuboctahedron]", "Rh2": "4 Si (2 at 2.42, 1 at 2.51 and 1 at 2.52 Å), 6 Zr at 2.86 to 3.11 Å and 2 Rh at 2.91 Å [distorted cuboctahedron]", "Rh3": "4 Si (3 at 2.50 and 1 at 2.59 Å), 1 Rh at 2.76 Å and 7 Zr at 2.98 to 3.22 Å", "Si1": "5 Rh (2 at 2.48, 1 at 2.49 and 2 at 2.50 Å) and 4 Zr (1 at 2.75, 2 at 2.77 and 1 at 2.84 Å)", "Si2": "3 Rh (1 at 2.48, 1 at 2.50 and 1 at 2.51 Å) and 6 Zr (2 at 2.75 and 4 at 2.77 Å)", "Si3": "4 Rh (2 at 2.42, 1 at 2.52 and 1 at 2.59 Å) and 5 Zr (2 at 2.77, 2 at 2.79 and 1 at 2.80 Å)"}, "shortest_distances_of_other_pairs_Å": {"Si–Si": 3.81}, "lowest_mixture_of_other_formulas": [{"formula": "Zr3Rh2Si3", "space_group": "Cmcm", "share_of_atoms": 0.627, "formation_energy_eV_per_atom": -1.098, "structure_is_by_analogy": true}, {"formula": "Zr3Rh4Si4", "space_group": "Immm", "share_of_atoms": 0.216, "formation_energy_eV_per_atom": -1.097, "structure_is_from": "Alexandria"}, {"formula": "Zr2Rh5Si", "space_group": "Pbam", "share_of_atoms": 0.157, "formation_energy_eV_per_atom": -0.973, "structure_is_by_analogy": true}], "energy_above_that_mixture_meV_per_atom": -64}, "measured": ["Measured on ZrRhSi (Co2P type, Pnma): band gap 0 eV (a metal, no gap)."], "structure": {"cell": {"a": 6.632, "b": 3.807, "c": 11.39, "beta": 90.48}, "sites": [["Zr", "2e", 0.0154, 0.25, 0.2059], ["Zr", "2e", 0.5239, 0.25, 0.1202], ["Zr", "2e", 0.6548, 0.25, 0.4231], ["Rh", "2e", 0.0136, 0.25, 0.5936], ["Rh", "2e", 0.1475, 0.25, 0.9562], ["Rh", "2e", 0.6462, 0.25, 0.7059], ["Si", "2e", 0.2261, 0.25, 0.4144], ["Si", "2e", 0.277, 0.25, 0.7493], ["Si", "2e", 0.771, 0.25, 0.9217]], "relaxed_in": "r²SCAN", "before_relaxation": {"source": "a calculated one from the Alexandria database", "space_group": "P2_1/m", "cell": {"a": 6.691, "b": 3.797, "c": 11.491, "beta": 90.54}, "sites": [["Zr", "2e", 0.0186, 0.25, 0.2075], ["Zr", "2e", 0.5261, 0.25, 0.1191], ["Zr", "2e", 0.6528, 0.25, 0.4221], ["Rh", "2e", 0.0119, 0.25, 0.5942], ["Rh", "2e", 0.1478, 0.25, 0.9565], ["Rh", "2e", 0.6448, 0.25, 0.7059], ["Si", "2e", 0.2287, 0.25, 0.4159], ["Si", "2e", 0.2758, 0.25, 0.7498], ["Si", "2e", 0.7689, 0.25, 0.9206]]}}, "notes_on_the_results": {"notes": ["The crystal lies 16 meV per atom above another structure of this formula, one built by analogy with a form of ZrIrSi, in space group Pnma. That structure has a formation energy of −1.159 eV per atom and 16.0 Å³ per atom, and is listed with 12 atoms in its primitive cell. On its own mesh of k-points, that structure's gap is zero in r²SCAN.", "No lower state came from starting with parallel or opposed spins."]}, "run_times": {"relaxation_and_ground_state": ["The learned potential PET-MAD, first guess at the structure, which DFT may not use (18 atoms): 8 s on 4 vCPUs (AMD EPYC).", "r²SCAN single point (18 atoms, 30 k-points, spin-polarised): 41 s on 4 vCPUs (Intel Xeon).", "r²SCAN single point, 12 runs (18 atoms): from 9 s (135 k-points, light settings) to 25 s (135 k-points, spin-polarised, light settings) on 16 vCPUs, summing to 3.4 min.", "r²SCAN relaxation (18 atoms, 144 k-points, 6 steps): 14 s on 16 vCPUs (AMD EPYC).", "r²SCAN single point with band energies (18 atoms, 150 k-points, bands at 211 k-points): 26 s on 16 vCPUs (Intel Xeon).", "Together these used 69 vCPU-minutes."]}}